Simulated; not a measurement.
{"formula": "LaMg2Al2", "space_group": "I4/mmm", "property": "Bader charges", "method": {"name": "r²SCAN, with Bader's analysis of the density", "program": "our DFT code", "known_error": "In our tests on over 100 crystals, our DFT code's and VASP's mean charges of an element differed by 0.01 e in the median, and by about 0.3 e at most, in perchlorates, where our DFT code's match a calculation with all the electrons."}, "notes": ["A Bader charge is not an oxidation state: in a salt it's usually smaller, and in an alloy it also counts how the atoms share the space.", "Our own script averages the atoms' charges, and gives any maximum of the density on a bond between two like atoms of a non-metal or metalloid to those atoms.", "Electrons between the atoms, as in an electride, count as an atom's unless the density has a maximum there."], "values": {"mean_charges_e": {"La": 1.35, "Mg": 1.36, "Al": -2.04}, "mean_basin_volumes_Å3": {"La": 26.2, "Mg": 8.5, "Al": 39.0}}, "structure": {"cell": {"a": 4.485, "c": 12.052}, "sites": [["La", "2a", 0, 0, 0], ["Mg", "4d", 0, 0.5, 0.25], ["Al", "4e", 0, 0, 0.3949]], "relaxed_in": "r²SCAN", "starting_structure": "a calculated one from the Alexandria database"}, "ground_state": {"method": "r²SCAN", "program": "our DFT code", "energy_above_hull_meV_per_atom": 24, "magnetic_order": "none"}, "run_times": {"this_property": ["Our DFT code, r²SCAN single point with Bader charges (5 atoms, 800 k-points): 11 s on 4 vCPUs (AMD EPYC)."]}}